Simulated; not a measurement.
{"material": "amorphous Si₆₀Al₂₄Zn₁₆ oxide", "family": "silicate glasses and oxynitrides", "design": {"base": "Si", "second": "Al", "second_percent": 24, "third": "Zn", "third_percent": 16, "fourth": null, "fourth_percent": 0, "nitrogen": 0}, "nominal_atomic_percent": {"Al": 8.82, "O": 63.24, "Si": 22.06, "Zn": 5.88}, "method": "One cell of this glass, which learned potentials quenched from the melt and DFT then relaxed. One cell's values scatter about the glass's. Springs kept the hot anions from pairing. So fast a quench leaves more disorder than a real glass has, and the composition may really crystallise or unmix. VASP then calculated the cells in r²SCAN+rVV10 at one k-point, without spin. A cell counts as relaxed if no force is over 0.15 eV/Å. A learned potential proposes how the ions follow a strain or a field, and directions in which it slides are pinned. That can leave one cell's modulus a fifth too high. The moduli are Voigt's averages, an upper bound. Neighbours are counted within 1.32 times the cation's usual distance to its three nearest anions, and their means are over the cations. The mean bond length averages each kind of bond's median. The formation energy is from the elements' crystals and molecules, whose runs had their own cutoff and k-meshes, with no correction. The electrons' responses are plain r²SCAN's. The spectrum is of independent electrons on a finer mesh, with the empty bands raised by HSE06's shift. Tauc's line is fitted where α is 30,000 to 200,000 per cm, and no gap is given where it ends well below the cells' lowest transitions. The index is at 633 nm, from ε∞ in a finite field, with that spectrum's dispersion.", "check_against_measurements": {"summary": "Against measurements on dense films and bulk glasses of oxides and oxynitrides, this method's mean error, and its root-mean-square error in a change, were: density 1% low and 5% (45 cases); Young's modulus 18% low and 21% (29 cases); index 1% high and 3% (34 cases); dielectric constant κ 3% low and 37% (76 cases); Tauc gap 13% low and 23% (31 cases, and 1 with no value). Over amorphous materials of all sorts, they were 1% high and 2% for 50 bond lengths, and 1% high and 13% for 53 coordination numbers. No formation energy or thermal conductivity was compared.", "properties": {"density": {"bar": "met", "least_change_taken_as_resolved": "12%"}, "Young's modulus": {"bar": "missed, with an error in a change of 21% (23% among films), against a bar of 11% and 64% for predicting no change", "least_change_taken_as_resolved": "26%"}, "refractive index": {"bar": "missed, with an error in a change of 4.1% among films, against a bar of 3.5% and 19% for predicting no change", "least_change_taken_as_resolved": "7%"}, "dielectric constant κ": {"bar": "missed, with an error in a change of 37% (45% among films), against a bar of 15% and 90% for predicting no change", "least_change_taken_as_resolved": "45%"}, "Tauc gap": {"bar": "missed, with an error in a change of 23%, against a bar of 9% and 39% for predicting no change", "least_change_taken_as_resolved": "26%"}, "mean bond length": {"bar": "missed, with an error in a change of 2.7% among films, against a bar of 2% and 22% for predicting no change", "least_change_taken_as_resolved": "4%"}, "mean coordination number": {"bar": "missed, with an error in a change of 13% (15% among films), against a bar of 10% and 69% for predicting no change", "least_change_taken_as_resolved": "17%"}}}, "atoms_in_the_cell": {"Al": 8, "O": 62, "Si": 22, "Zn": 6}, "density_g_per_cm3": 2.768, "youngs_modulus_gpa": 72.948, "mean_coordination": 4.083, "mean_bond_length_angstrom": 1.727, "formation_energy_ev_per_atom": -2.801, "bulk_modulus_gpa": 50.147, "shear_modulus_gpa": 29.004, "failures": [], "structure_from_the_learned_potential": {"cubic_cell_side_angstrom": 11.03, "positions_angstrom": {"Al": [[10.465, 4.41, 10.39], [7.427, 3.894, 9.14], [2.405, 5.082, 2.039], [8.445, 5.89, 4.674], [1.288, 10.283, 1.53], [7.847, 3.147, 0.71], [0.818, 2.073, 8.975], [4.454, 0.498, 1.155]], "O": [[2.72, 1.718, 4.709], [1.769, 7.956, 4.533], [2.274, 5.344, 0.385], [6.953, 2.699, 2.664], [4.873, 3.081, 4.397], [1.037, 3.722, 9.751], [0.264, 2.134, 7.341], [7.363, 10.638, 3.844], [0.958, 6.031, 2.786], [10.788, 10.765, 0.85], [8.453, 10.941, 10.37], [7.57, 4.767, 1.212], [0.122, 1.303, 4.799], [1.661, 10.355, 5.546], [9.463, 5.394, 3.382], [4.83, 7.146, 4.79], [2.981, 8.512, 6.925], [5.148, 8.481, 2.527], [5.838, 6.45, 0.034], [0.571, 8.042, 6.815], [8.265, 9.449, 1.356], [2.332, 1.271, 8.801], [4.917, 1.925, 8.648], [9.395, 3.137, 5.738], [5.488, 5.78, 2.555], [5.91, 4.6, 8.432], [6.575, 6.426, 6.591], [7.43, 7.42, 4.415], [1.685, 9.104, 9.701], [7.727, 2.782, 7.855], [7.874, 5.888, 8.843], [8.991, 0.908, 6.405], [5.534, 7.361, 8.703], [2.964, 10.487, 0.628], [6.429, 3.083, 10.493], [3.178, 6.653, 2.765], [3.781, 3.958, 9.871], [6.862, 2.164, 5.379], [2.358, 5.863, 8.758], [1.456, 8.595, 1.946], [6.487, 9.045, 10.409], [4.232, 1.802, 0.102], [9.623, 9.102, 5.615], [6.218, 9.069, 6.117], [4.264, 1.176, 2.723], [10.588, 1.525, 10.022], [7.534, 7.212, 1.809], [10.416, 5.896, 9.471], [10.109, 7.323, 1.701], [7.184, 4.63, 4.62], [8.843, 3.688, 10.246], [6.213, 0.026, 1.006], [3.988, 8.264, 10.667], [9.347, 7.947, 8.039], [4.163, 0.356, 6.87], [2.872, 3.602, 2.747], [1.576, 0.136, 2.976], [9.537, 6.421, 5.931], [10.606, 4.686, 1.076], [8.828, 1.666, 1.11], [4.063, 10.386, 9.21], [8.789, 7.695, 10.513]], "Si": [[3.082, 9.554, 10.271], [4.851, 2.783, 10.058], [2.397, 4.787, 9.906], [10.4, 1.862, 6.087], [9.187, 6.854, 9.194], [8.778, 7.914, 1.054], [4.734, 7.096, 3.17], [1.746, 7.506, 3.019], [9.953, 7.85, 6.519], [3.78, 0.781, 8.422], [6.594, 5.964, 1.383], [5.461, 7.799, 10.268], [6.539, 3.293, 4.102], [9.753, 0.694, 0.063], [6.357, 6.079, 8.131], [10.407, 5.784, 2.205], [6.245, 7.572, 5.512], [1.536, 0.565, 4.492], [7.305, 10.172, 0.177], [8.128, 2.352, 6.422], [3.61, 2.402, 3.497], [1.748, 8.781, 5.933]], "Zn": [[1.793, 7.593, 8.546], [6.913, 8.974, 3.084], [8.254, 10.285, 5.442], [4.983, 1.687, 5.891], [7.613, 0.884, 2.545], [4.59, 9.448, 6.966]]}}, "structure_relaxed_by_dft": {"cubic_cell_side_angstrom": 10.999, "positions_angstrom": {"Al": [[10.433, 4.373, 10.342], [7.392, 3.875, 9.119], [2.397, 5.082, 2.032], [8.433, 5.865, 4.668], [1.287, 10.261, 1.523], [7.818, 3.147, 0.726], [0.834, 2.072, 8.943], [4.441, 0.478, 1.172]], "O": [[2.719, 1.72, 4.714], [1.738, 7.935, 4.534], [2.286, 5.358, 0.378], [6.951, 2.696, 2.649], [4.853, 3.104, 4.363], [1.046, 3.719, 9.712], [0.248, 2.123, 7.323], [7.358, 10.602, 3.837], [0.952, 6.011, 2.772], [10.757, 10.732, 0.838], [8.429, 10.931, 10.304], [7.58, 4.776, 1.225], [0.112, 1.292, 4.781], [1.667, 10.335, 5.552], [9.444, 5.362, 3.376], [4.836, 7.186, 4.775], [2.996, 8.483, 6.916], [5.117, 8.484, 2.487], [5.837, 6.428, 0.023], [0.574, 8.026, 6.829], [8.26, 9.451, 1.323], [2.339, 1.259, 8.774], [4.93, 1.89, 8.662], [9.346, 3.118, 5.724], [5.473, 5.782, 2.551], [5.876, 4.563, 8.382], [6.575, 6.408, 6.566], [7.443, 7.405, 4.395], [1.656, 9.094, 9.673], [7.694, 2.745, 7.851], [7.83, 5.858, 8.825], [8.947, 0.88, 6.39], [5.495, 7.333, 8.662], [2.952, 10.456, 0.63], [6.399, 3.093, 10.492], [3.164, 6.641, 2.772], [3.768, 3.94, 9.836], [6.82, 2.157, 5.362], [2.363, 5.857, 8.717], [1.448, 8.574, 1.935], [6.472, 9.017, 10.351], [4.201, 1.796, 0.138], [9.61, 9.081, 5.595], [6.269, 9.06, 6.127], [4.266, 1.159, 2.739], [10.574, 1.555, 10.005], [7.506, 7.232, 1.804], [10.382, 5.86, 9.418], [10.081, 7.304, 1.705], [7.161, 4.626, 4.616], [8.806, 3.676, 10.22], [6.19, 0.022, 0.988], [3.963, 8.223, 10.643], [9.296, 7.926, 8.011], [4.179, 0.347, 6.851], [2.841, 3.583, 2.713], [1.587, 0.137, 2.97], [9.527, 6.388, 5.925], [10.586, 4.666, 1.054], [8.804, 1.662, 1.106], [4.059, 10.33, 9.184], [8.766, 7.66, 10.48]], "Si": [[3.062, 9.518, 10.247], [4.829, 2.765, 10.057], [2.394, 4.784, 9.872], [10.353, 1.84, 6.07], [9.149, 6.82, 9.157], [8.765, 7.91, 1.045], [4.714, 7.104, 3.155], [1.729, 7.49, 3.017], [9.934, 7.829, 6.503], [3.787, 0.76, 8.401], [6.588, 5.962, 1.383], [5.437, 7.773, 10.229], [6.52, 3.292, 4.086], [9.728, 0.702, 0.052], [6.319, 6.046, 8.096], [10.375, 5.756, 2.19], [6.265, 7.564, 5.496], [1.534, 0.563, 4.487], [7.283, 10.156, 0.146], [8.083, 2.322, 6.412], [3.593, 2.399, 3.478], [1.754, 8.758, 5.936]], "Zn": [[1.766, 7.573, 8.534], [6.893, 8.965, 3.045], [8.153, 10.189, 5.485], [4.908, 1.724, 5.865], [7.627, 0.874, 2.547], [4.613, 9.406, 6.968]]}}, "run_times": ["melt and quench on the learned potential PET-MAD-S 1.6 (with VASP's single points, to correct its pressure), 6 runs (98 to 103 atoms): 5,290 to 5,761 s each on 4 vCPUs (AMD EPYC).", "r²SCAN+rVV10 relaxation in VASP, 6 runs (98 to 103 atoms): 336 to 1,066 s each on 16 vCPUs (AMD EPYC, Intel Xeon).", "r²SCAN response to a field in VASP, 4 runs (98 to 103 atoms): 675 to 1,309 s each on 16 vCPUs (AMD EPYC, Intel Xeon).", "r²SCAN+rVV10 force constants in VASP, 4 runs (98 to 103 atoms): 720 to 1,454 s each on 16 vCPUs (AMD EPYC).", "r²SCAN+rVV10 elastic constants in VASP, 6 runs (98 to 103 atoms): 1,340 to 2,413 s each on 16 vCPUs (AMD EPYC, Intel Xeon).", "HSE06 levels in VASP, 4 runs (98 to 103 atoms): 112 to 135 s each on 16 vCPUs (AMD EPYC, Intel Xeon).", "r²SCAN optical spectrum in VASP, 4 runs (98 to 103 atoms): 393 to 940 s each on 16 vCPUs (AMD EPYC, Intel Xeon)."]}